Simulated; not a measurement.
{"formula": "LiSrAlF6", "space_group": "P-31c", "property": "the elastic constants, and the bulk, shear and Young's moduli, in a hybrid", "method": {"name": "small strains in a hybrid, starting from the crystal as relaxed in r²SCAN0", "program": "dft", "run_in": "r²SCAN0", "as_run": ["The DFT code strained the relaxed crystal in r²SCAN0. Its stresses are corrected for a coarse k-mesh by runs of r²SCAN."], "in_general": "The crystal is strained slightly along each independent direction, in the hybrid that relaxed it and its own magnetic order. Each cell's atoms are relaxed on a coarse k-mesh, and r²SCAN's change of stress on a fine one corrects for that, except in a magnetic or correlated insulator, or where a strain nearly closes r²SCAN's gap. The moduli are Hill's means at 0 K. The DFT code relaxes the crystal and each strained cell's atoms, and gives the stresses. Our own scripts combine them and fit the constants."}, "notes": ["The DFT code strained the relaxed crystal in r²SCAN0. Its stresses are corrected for a coarse k-mesh by runs of r²SCAN."], "caution": "Some of these results are doubtful; see the notes after them.", "structure": {"cell": {"a": 5.034, "c": 10.254}, "sites": [["Li", "2c", "1/3", "2/3", 0.25], ["Sr", "2b", 0, 0, 0], ["Al", "2d", "2/3", "1/3", 0.25], ["F", "12i", 0.0299, 0.3864, 0.6495]], "relaxed_in": "r²SCAN0", "starting_structure": "a calculated one from the Materials Project"}, "values": {"bulk_modulus_in_GPa": 68, "shear_modulus_in_GPa": 33, "Young's_modulus_in_GPa": 86}, "notes_on_the_results": {"notes": ["Elastic constants in GPa (atoms relaxed under strains of about 1%, x along a and y in the plane of a and b): C₁₁ = 109, C₁₂ = 41.2, C₁₃ = 50.2, C₃₃ = 110, C₄₄ = 47.7, C₁₅ = 21.5.", "A polycrystal, by Hill's mean: bulk modulus 67.8 GPa, shear modulus 33.3 GPa, Young's modulus 85.9 GPa, Poisson's ratio 0.29. The crystal is so anisotropic that the mean is only a rough guide, since Reuss's and Voigt's bounds put the shear modulus between 28.3 and 38.3 GPa.", "Held at r²SCAN0's lattice and not its own, and with its atoms relaxed, r²SCAN gives a bulk modulus of 70.2 GPa and a shear modulus of 32.5 GPa."]}, "run_times": {"this_calculation": ["r²SCAN relaxation in a fixed cell for the elastic constants, 5 runs (18 atoms, 108 k-points, 4 steps): 11 to 20 s each on 16 vCPUs, summing to 72 s.", "r²SCAN0 relaxation in a fixed cell for the elastic constants, 4 runs (18 atoms, 18 k-points): from 12 s (3 steps) to 28 s (4 steps) on 16 vCPUs (Intel Xeon), summing to 80 s.", "r²SCAN single point for the elastic constants, 8 runs (18 atoms): from 7 s (18 k-points) to 16 s (108 k-points) on 4 vCPUs (Intel Xeon), summing to 92 s.", "Together these used 47 vCPU-minutes."]}}